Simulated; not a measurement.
{"formula": "Ca3Al2As4", "space_group": "C2/c", "property": "point defect", "of": {"defect": "Ca on Al's site"}, "method": {"name": "r²SCAN supercell at one k-point, searched from several starting structures in PBEsol, corrected for its size, and set against HSE06's band edges", "program": "VASP 6.6.1, with our DFT code for the band edges and the permittivity, and pydefect 0.10.1 for the correction", "known_error": "This sort of defect wasn't checked systematically, but donors' levels deeper than 0.1 eV were 0.4 eV from measured ones on average, and anion vacancies' 0.6 eV; formation energies were 0.5 eV off for Schottky and Frenkel pairs, nearly all in halides, and a like calculation of neutral oxygen vacancies was 0.8 eV off."}, "notes": ["Charges from +1 to −1 were calculated, in a supercell of 54 atoms whose images lie 10.1 Å apart. There, at one mean-value k-point, away from Γ, VASP relaxed eight defect structures with PBEsol, and then, with r²SCAN, the best at each charge that the defect held. A relaxation stops, often at its first step in the second functional, once it is predicted to gain under 4 meV more in the first or 8 meV in the second, and that gain is counted. One that runs out of steps may have up to 50 meV left. The size correction (after Kumagai and Oba) uses a static permittivity of 14 to 24 by axis.", "Only the nearest neighbours are listed, so longer bonds may be left out.", "The remaining notes are on the crystal's structure and ground state.", "The gap in r²SCAN is typically 20 to 30% too narrow, by our tests."], "caution": "Some of these results are doubtful; see the notes after them.", "values": {"host_band_gap_eV": 1.73, "stable_charges": [0, -1], "transition_levels": [{"charges": "0/-1", "above_valence_band_eV": 0.01, "below_conduction_band_eV": 1.72, "kind": "shallow acceptor"}], "formation_energy_with_fermi_level_at_valence_band_top_eV": {"0": 1.78, "-1": 1.8}, "formation_energy_with_fermi_level_in_mid_gap_eV": 0.93, "growth_for_these_energies": {"favours_the_defect": "most", "chemical_potentials_from_elements_at_0_K_eV": {"Ca": -2.25, "Al": -1.12}, "in_equilibrium_with": ["solid Ca₃AlAs₃ from the Materials Project", "solid Ca₅Al₂As₆ (structure by analogy)"]}, "opposite_growth": {"chemical_potentials_from_elements_at_0_K_eV": {"Ca": -1.77, "Al": 0.0}, "in_equilibrium_with": ["elemental Al", "solid AlAs from the Materials Project"], "adds_to_formation_energy_eV": 0.65}}, "structure": {"cell": {"a": 12.982, "b": 10.108, "c": 6.636, "beta": 90.79}, "sites": [["Ca", "4e", 0, 0.0988, 0.25], ["Ca", "8f", 0.1214, 0.372, 0.9758], ["Al", "8f", 0.2038, 0.1241, 0.5891], ["As", "8f", 0.1115, 0.3294, 0.4763], ["As", "8f", 0.1544, 0.088, 0.9381]], "relaxed_in": "r²SCAN", "starting_structure": "a calculated one from the Materials Project"}, "ground_state": {"method": "r²SCAN", "program": "our DFT code", "energy_above_hull_meV_per_atom": 0, "magnetic_order": "none"}, "notes_on_the_results": {"notes": ["Aligned by the mean electrostatic potential, HSE06's valence-band top lies 0.18 eV below r²SCAN's, and its conduction-band bottom 0.11 eV above r²SCAN's, whose gap is 1.44 eV with the supercell's settings. Unless it is said below, a deep level stays put while those edges move, so its depth changes by that edge's shift.", "The level (0/−1) is shallow: no deeper state of its hole was found by a search that began in PBEsol, and a hydrogen-like model with a calculated band mass of 0.33 free-electron masses binds it by roughly 0.015 eV.", "At a charge of −1, it has 4 As at 2.71 to 2.75 Å and 1 Al at 3.06 Å, where Al had 4 As at 2.44 to 2.51 Å and 1 Al at 3.06 Å.", "With the Fermi level at the valence-band top, the formation energy is 2.65 eV at a charge of +1. By these runs that charge is never stable, and in a larger cell the defect may not keep it.", "Another form of this crystal is 4 meV per atom lower, so this one may be unstable to a distortion that this supercell can't hold."]}, "run_times": {"this_property": ["Our DFT code, r²SCAN single point (18 atoms, 24 k-points): 9 s on 4 vCPUs (AMD EPYC).", "Our DFT code, HSE06 single point with band energies (18 atoms, 36 k-points, bands at 1 k-point): 2.3 min on 32 vCPUs (AMD EPYC).", "Our DFT code, r²SCAN single point with band energies (18 atoms, 50 k-points, bands at 4 k-points): 15 s on 4 vCPUs (AMD EPYC).", "Our DFT code, r²SCAN DFPT Γ-point phonons, permittivity and Born charges with their ground state (18 atoms, 54 k-points, further k-points of its own for the field's response): 3.0 min on 16 vCPUs (AMD EPYC).", "pydefect, finite-size charge corrections, 10 runs: 2 to 3 s each on 4 vCPUs (Intel Xeon), summing to 23 s.", "Its runs, timed or not, include those on the perfect crystal, and any on an element, but not those behind its hull of competing phases."]}}